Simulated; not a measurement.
{"series": "Loss of Cl from SnCl3Z as a radical, in the gas", "what_changes": "the ligand Z, which stays", "about": "These values are gathered from the members' own records, and the series may have further members that aren't given here. A pair of members is compared in the methods that have both. The methods disagree on it if two put it in opposite orders, each by more than any stated margin, and it's otherwise too close to tell if one is within that margin. Signs are counted likewise. A percentage is null where the mean size is within the margin. Agreement between methods doesn't show that they're right.", "quantities": [{"quantity": "the reaction's enthalpy at 298 K, in kJ/mol", "methods_and_checks": ["Single points, in Gaussian bases, on PBE0-D3(BJ) structures, with shared vibrational and spin–orbit terms. CCSD(T) is in a triple-zeta basis, with MP2's correction to quadruple zeta. A member may never have been made. The check that follows covers only the members that are marked as within it. On 36 measured main-group bond enthalpies (nearly all to H, halogens or alkyls, and none of them to Ga or In), ωB97M-V is off by a mean of 10 kJ/mol (3.1%), and passes the marks that were set beforehand."], "members": [{"member": "SnCpCl3 (Z = Cp)", "note": "It's within the check.", "ωB97M-V": 357.9, "PBE0-D3(BJ)": 344.1, "r²SCAN-D4": 337.8, "ωB97M(2)": 359.8, "CCSD(T)": 351.5}, {"member": "SnHCl3 (Z = H)", "note": "It's within the check.", "ωB97M-V": 366.5, "PBE0-D3(BJ)": 360.1, "r²SCAN-D4": 358.3, "ωB97M(2)": 368.9, "CCSD(T)": 363.0}, {"member": "SnMeCl3 (Z = Me)", "note": "It's within the check.", "ωB97M-V": 370.7, "PBE0-D3(BJ)": 364.1, "r²SCAN-D4": 362.0, "ωB97M(2)": 373.0, "CCSD(T)": 366.8}, {"member": "SnEtCl3 (Z = Et)", "note": "It's within the check.", "ωB97M-V": 367.3, "PBE0-D3(BJ)": 360.0, "r²SCAN-D4": 357.1, "ωB97M(2)": 369.6, "CCSD(T)": 362.9}, {"member": "Sn(CF3)Cl3 (Z = CF3, trifluoromethyl)", "note": "It's within the check.", "ωB97M-V": 355.9, "PBE0-D3(BJ)": 348.2, "r²SCAN-D4": 345.1, "ωB97M(2)": 359.0, "CCSD(T)": 353.0}, {"member": "Sn(SiH3)Cl3 (Z = SiH3, silyl)", "note": "It's within the check.", "ωB97M-V": 363.3, "PBE0-D3(BJ)": 356.0, "r²SCAN-D4": 354.6, "ωB97M(2)": 365.7, "CCSD(T)": 357.9}, {"member": "SnFCl3 (Z = F)", "note": "It's within the check.", "ωB97M-V": 349.9, "PBE0-D3(BJ)": 342.9, "r²SCAN-D4": 341.9, "ωB97M(2)": 352.8, "CCSD(T)": 348.3}, {"member": "SnCl4 (Z = Cl)", "note": "It's within the check.", "ωB97M-V": 348.8, "PBE0-D3(BJ)": 341.0, "r²SCAN-D4": 339.5, "ωB97M(2)": 352.1, "CCSD(T)": 346.0}, {"member": "SnCl3Br (Z = Br)", "note": "It's within the check.", "ωB97M-V": 346.3, "PBE0-D3(BJ)": 338.2, "r²SCAN-D4": 336.7, "ωB97M(2)": 349.7, "CCSD(T)": 343.3}, {"member": "SnCl3I (Z = I)", "note": "It's within the check.", "ωB97M-V": 342.6, "PBE0-D3(BJ)": 334.2, "r²SCAN-D4": 332.2, "ωB97M(2)": 346.2, "CCSD(T)": 338.8}, {"member": "SnCl3(NH2) (Z = NH2, amido)", "note": "It's within the check.", "ωB97M-V": 353.5, "PBE0-D3(BJ)": 344.3, "r²SCAN-D4": 339.9, "ωB97M(2)": 356.2, "CCSD(T)": 350.1}, {"member": "SnCl3(NMe2) (Z = NMe2, dimethylamido)", "note": "It's within the check.", "ωB97M-V": 329.1, "PBE0-D3(BJ)": 316.9, "r²SCAN-D4": 307.8, "ωB97M(2)": 334.2, "CCSD(T)": 324.5}, {"member": "SnCl3(NEtMe) (Z = NEtMe, ethylmethylamido)", "note": "It's within the check.", "ωB97M-V": 327.7, "PBE0-D3(BJ)": 317.6, "r²SCAN-D4": 309.9, "ωB97M(2)": 332.8, "CCSD(T)": 321.9}, {"member": "SnCl3(NEt2) (Z = NEt2, diethylamido)", "note": "It's within the check.", "ωB97M-V": 329.5, "PBE0-D3(BJ)": 318.9, "r²SCAN-D4": 312.4, "ωB97M(2)": 335.2, "CCSD(T)": 324.2}, {"member": "SnCl3(OH) (Z = OH, hydroxo)", "note": "It's within the check.", "ωB97M-V": 353.1, "PBE0-D3(BJ)": 345.8, "r²SCAN-D4": 343.5, "ωB97M(2)": 355.7, "CCSD(T)": 350.8}, {"member": "SnCl3(OMe) (Z = OMe, methoxo)", "note": "It's within the check.", "ωB97M-V": 352.6, "PBE0-D3(BJ)": 343.6, "r²SCAN-D4": 340.1, "ωB97M(2)": 355.5, "CCSD(T)": 350.7}, {"member": "SnCl3(OEt) (Z = OEt, ethoxo)", "note": "It's within the check.", "ωB97M-V": 353.4, "PBE0-D3(BJ)": 344.3, "r²SCAN-D4": 341.1, "ωB97M(2)": 355.6, "CCSD(T)": 350.6}, {"member": "SnCl3(OiPr) (Z = OiPr, isopropoxo)", "note": "It's within the check.", "ωB97M-V": 354.3, "PBE0-D3(BJ)": 344.9, "r²SCAN-D4": 341.7, "ωB97M(2)": 356.1, "CCSD(T)": 351.0}, {"member": "SnCl3(OtBu) (Z = OtBu, tert-butoxo)", "note": "It's within the check.", "ωB97M-V": 355.3, "PBE0-D3(BJ)": 346.1, "r²SCAN-D4": 343.2, "ωB97M(2)": 357.2, "CCSD(T)": 351.9}, {"member": "SnCl3(OSiH3) (Z = OSiH3, siloxo)", "note": "It's within the check.", "ωB97M-V": 353.9, "PBE0-D3(BJ)": 346.5, "r²SCAN-D4": 344.2, "ωB97M(2)": 356.3, "CCSD(T)": 351.4}, {"member": "SnCl3(acac) (Z = acac, acetylacetonato)", "note": "It's within the check.", "ωB97M-V": 345.1, "PBE0-D3(BJ)": 336.5, "r²SCAN-D4": 337.1, "ωB97M(2)": 348.0, "CCSD(T)": 340.4}], "agreement": {"margin": 4.0, "all methods": {"on_each_member's_sign": {"agree": 21, "disagree": 0}, "on_each_pair's_order": {"agree": 136, "disagree": 2, "too_close_to_tell": 72}}, "PBE0-D3(BJ) against ωB97M-V": {"on_each_member's_sign": {"agree": 21, "disagree": 0}, "on_each_pair's_order": {"agree": 146, "disagree": 0, "too_close_to_tell": 64}, "mean_difference": -8.69, "mean_absolute_difference_as_percent_of_the_mean_size": 2.5, "mean_absolute_difference_in_changes_between_members_as_percent_of_their_mean_size": 15.1}, "r²SCAN-D4 against ωB97M-V": {"on_each_member's_sign": {"agree": 21, "disagree": 0}, "on_each_pair's_order": {"agree": 136, "disagree": 2, "too_close_to_tell": 72}, "mean_difference": -11.9, "mean_absolute_difference_as_percent_of_the_mean_size": 3.4, "mean_absolute_difference_in_changes_between_members_as_percent_of_their_mean_size": 32.5}, "ωB97M(2) against ωB97M-V": {"on_each_member's_sign": {"agree": 21, "disagree": 0}, "on_each_pair's_order": {"agree": 153, "disagree": 0, "too_close_to_tell": 57}, "mean_difference": 3.0, "mean_absolute_difference_as_percent_of_the_mean_size": 0.9, "mean_absolute_difference_in_changes_between_members_as_percent_of_their_mean_size": 8.7}, "CCSD(T) against ωB97M-V": {"on_each_member's_sign": {"agree": 21, "disagree": 0}, "on_each_pair's_order": {"agree": 150, "disagree": 0, "too_close_to_tell": 60}, "mean_difference": -3.7, "mean_absolute_difference_as_percent_of_the_mean_size": 1.1, "mean_absolute_difference_in_changes_between_members_as_percent_of_their_mean_size": 11.4}}}, {"quantity": "the length of the bond that breaks, in Å", "methods_and_checks": ["Relaxed in PBE0-D3(BJ), in the DFT code. On 33 measured gas-phase bond lengths, PBE0-D3(BJ) is off by a mean of 0.009 Å (0.5%), and passes the marks that were set beforehand."], "members": [{"member": "SnCpCl3 (Z = Cp)", "PBE0-D3(BJ)": 2.317}, {"member": "SnHCl3 (Z = H)", "PBE0-D3(BJ)": 2.302}, {"member": "SnMeCl3 (Z = Me)", "PBE0-D3(BJ)": 2.311}, {"member": "SnEtCl3 (Z = Et)", "PBE0-D3(BJ)": 2.317}, {"member": "Sn(CF3)Cl3 (Z = CF3, trifluoromethyl)", "PBE0-D3(BJ)": 2.296}, {"member": "Sn(SiH3)Cl3 (Z = SiH3, silyl)", "PBE0-D3(BJ)": 2.318}, {"member": "SnFCl3 (Z = F)", "PBE0-D3(BJ)": 2.282}, {"member": "SnCl4 (Z = Cl)", "PBE0-D3(BJ)": 2.29}, {"member": "SnCl3Br (Z = Br)", "PBE0-D3(BJ)": 2.294}, {"member": "SnCl3I (Z = I)", "PBE0-D3(BJ)": 2.299}, {"member": "SnCl3(NH2) (Z = NH2, amido)", "PBE0-D3(BJ)": 2.312}, {"member": "SnCl3(NMe2) (Z = NMe2, dimethylamido)", "PBE0-D3(BJ)": 2.319}, {"member": "SnCl3(NEtMe) (Z = NEtMe, ethylmethylamido)", "PBE0-D3(BJ)": 2.322}, {"member": "SnCl3(NEt2) (Z = NEt2, diethylamido)", "PBE0-D3(BJ)": 2.321}, {"member": "SnCl3(OH) (Z = OH, hydroxo)", "PBE0-D3(BJ)": 2.3}, {"member": "SnCl3(OMe) (Z = OMe, methoxo)", "PBE0-D3(BJ)": 2.3}, {"member": "SnCl3(OEt) (Z = OEt, ethoxo)", "PBE0-D3(BJ)": 2.304}, {"member": "SnCl3(OiPr) (Z = OiPr, isopropoxo)", "PBE0-D3(BJ)": 2.304}, {"member": "SnCl3(OtBu) (Z = OtBu, tert-butoxo)", "PBE0-D3(BJ)": 2.307}, {"member": "SnCl3(OSiH3) (Z = OSiH3, siloxo)", "PBE0-D3(BJ)": 2.295}, {"member": "SnCl3(acac) (Z = acac, acetylacetonato)", "PBE0-D3(BJ)": 2.334}]}]}